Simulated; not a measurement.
{"formula": "Cs2PS4", "space_group": "P2_1/m", "property": "Bader charges", "method": {"name": "r²SCAN+rVV10, with Bader's analysis of the density", "program": "our DFT code", "known_error": "In our tests on over 100 crystals, our DFT code's and VASP's mean charges of an element differed by 0.01 e in the median, and by about 0.3 e at most, in perchlorates, where our DFT code's match a calculation with all the electrons."}, "notes": ["Sites are numbered by element in the order of the structure's list, and are given only where an element's atoms differ by 0.05 e or more.", "A Bader charge is not an oxidation state: in a salt it's usually smaller, and in an alloy it also counts how the atoms share the space.", "Our own script averages the atoms' charges, and gives any maximum of the density on a bond between two like atoms of a non-metal or metalloid to those atoms.", "Electrons between the atoms, as in an electride, count as an atom's unless the density has a maximum there."], "caution": "The crystal's structure or ground state is in some doubt; see the notes after the results.", "values": {"mean_charges_e": {"Cs": 0.83, "P": 1.73, "S": -0.85}, "charges_of_unlike_sites_e": {"S1": -1.03, "S2": -1.01, "S3": -0.67}, "mean_basin_volumes_Å3": {"Cs": 38.5, "P": 10.2, "S": 34.1}}, "structure": {"cell": {"a": 7.44, "b": 5.801, "c": 11.548, "beta": 100.96}, "sites": [["Cs", "2e", 0.2296, 0.25, 0.4784], ["Cs", "2e", 0.2925, 0.25, 0.9391], ["P", "2e", 0.7272, 0.25, 0.7742], ["S", "2e", 0.826, 0.25, 0.9464], ["S", "2e", 0.9258, 0.25, 0.6772], ["S", "4f", 0.4694, 0.0056, 0.2754]], "relaxed_in": "r²SCAN+rVV10", "starting_structure": "a calculated one from the Alexandria database"}, "ground_state": {"method": "r²SCAN+rVV10", "program": "our DFT code", "energy_above_hull_meV_per_atom": 121, "magnetic_order": "none"}, "notes_on_the_results": {"notes": ["The basins leave out 9% of the cell, where the density is under 0.001 electrons per bohr³.", "The remaining notes are on the crystal's structure and ground state.", "The crystal's relaxation moved far from the starting structure."]}, "run_times": {"this_property": ["Our DFT code, r²SCAN+rVV10 single point with Bader charges (14 atoms, 210 k-points): 27 s on 16 vCPUs (Intel Xeon)."]}}